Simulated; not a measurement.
{"formula": "Tl3Sr2US6", "space_group": "C2/m", "property": "magnetic ordering temperature, exchange couplings and magnons", "method": {"name": "r²SCAN+rVV10 fit to collinear orders' energies, with a classical Monte Carlo", "program": "The DFT code and UppASD 6.0.2", "known_error": "Our tests had too few crystals with such spins to give its error."}, "notes": ["The couplings are from the energies of collinear orders, with the relaxed crystal held. 10 runs were made, in cells of up to 24 atoms. The k-meshes have 16 to 20 points.", "The Curie–Weiss temperature is much rougher than an ordering temperature, and can have the wrong sign where couplings compete.", "With the same couplings, quantum spins S would have mean-field and Curie–Weiss temperatures (S + 1)/S times as large as these classical ones.", "The remaining notes are on the crystal's structure and ground state.", "A partly filled 5f shell has several states in r²SCAN, and a calculation can end in one that is up to 0.1 eV per atom above the lowest, with another gap and another ranking of the magnetic orders.", "The ground state's moments on uranium are the spins alone, without the orbital moments that spin–orbit coupling brings. The real moments on uranium, and their order, may be quite different, or they may vanish.", "r²SCAN puts the filled 5f levels of uranium too high and the empty ones too low, so the real gap may be much wider than r²SCAN's.", "With spin–orbit coupling a gap in r²SCAN+rVV10 is usually too narrow, so it needn't be nearer the real one than the gap without.", "r²SCAN+rVV10 can choose the wrong magnetic order, or give one to a crystal that really has none."], "caution": "Some of these results are doubtful; see the notes after them.", "values": {"neel_temperature_K": null}, "structure": {"cell": {"a": 7.284, "b": 12.533, "c": 7.678, "beta": 107.97}, "sites": [["Tl", "2a", 0, 0, 0], ["Tl", "4g", 0, 0.331, 0], ["Sr", "4h", 0, 0.1659, 0.5], ["U", "2d", 0, 0.5, 0.5], ["S", "4i", 0.2738, 0, 0.7157], ["S", "8j", 0.2168, 0.3516, 0.7041]], "relaxed_in": "r²SCAN+rVV10", "starting_structure": "a calculated one from the Alexandria database"}, "ground_state": {"method": "r²SCAN+rVV10", "program": "dft", "energy_above_hull_meV_per_atom": 0, "magnetic_order": "antiferromagnetic"}, "notes_on_the_results": {"notes": ["The fit is too poor for any of the figures below to be given as a value. Such a misfit comes from couplings of more than two spins, from orbitals that are filled differently in different orders, or from longer couplings than could be fitted.", "They are fitted to E = −Σ J e·e over pairs of unit vectors, so a positive J favours parallel spins. There are 4 couplings, out to 8.8 Å, which take in those of longer bonds. Of the couplings, 3 are too small to tell from none, and taken as none. The fit misses the energies by 0.44 meV per spin, where those energies span 2.4 meV per spin. The spins are U 1.0 μB, by the orders' net moments. Spin–orbit coupling is left out, and the functional describes the f moments of U badly, so what follows may be far from the truth.", "The chief couplings in meV, each with the first atom's number of such neighbours and how their spins lie: U–U −0.83 (2 at 8.80 Å, opposed).", "All of one atom's couplings add up to: U +1.66 meV. In such a sum each counts as positive where it favours this order. In the model, parallel spins lie 1.7 meV per spin above this order, with the structure held.", "In the model this order is stable against every small turn, so no spiral, canting or other order lies lower.", "In a classical Monte Carlo (UppASD) it orders at 0.22 K, against 6.4 K in mean field. Its couplings of over a twentieth of the strongest join the spins only into chains. The Monte Carlo's figure then rests on what little holds the order together, and on the shape of the sample that was simulated, so it isn't given as a value. Whether and where the real crystal orders would also depend on quantum fluctuations and on the anisotropy, which is left out. The Curie–Weiss temperature is −6.4 K for these classical spins.", "Magnons, by UppASD's linear spin-wave theory without anisotropy: their band is 3.3 meV wide, and long waves travel at 4.4 km/s in the fastest direction. The long waves' speed in the slowest direction couldn't be settled. But the long waves depend too much on distant couplings for that to be given as a value."]}, "run_times": {"this_property": ["r²SCAN+rVV10 single point, 10 runs (24 atoms, spin-polarised): from 14 s (16 k-points) to 30 s (18 k-points) on 16 vCPUs (Intel Xeon), summing to 3.7 min.", "UppASD, classical Heisenberg Monte Carlo temperature scan with the model's ground state and spin waves (2 spins and 2 couplings per cell, supercells of some thousands of spins): 16 s on 16 vCPUs (Intel Xeon).", "Together these used 63 vCPU-minutes."]}}